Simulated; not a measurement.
{"formula": "MgZnS2", "space_group": "Pmc2_1", "property": "point defect", "of": {"defect": "interstitial H"}, "method": {"name": "DD-RSH-CAM supercell at one k-point, with the atoms held where r²SCAN left them after a search in PBEsol, and corrected for its size", "program": "VASP 6.6.1, with our DFT code for the band gap and the permittivities, and pydefect 0.10.1 for the correction", "known_error": "Hydrogen's levels were 0.13 eV from measured ones on average in eight semiconductors, though in wide gaps it came out deep where a shallow state is also seen."}, "notes": ["Charges from +1 to −1 were calculated, in a supercell of 48 atoms whose images lie 10.1 Å apart. There, at one mean-value k-point, away from Γ, VASP relaxed eleven defect structures with PBEsol, and then, with r²SCAN, the best at each charge that the defect held. A relaxation stops, often at its first step in the second functional, once it is predicted to gain under 4 meV more in the first or 8 meV in the second, and that gain is counted. One that runs out of steps may have up to 50 meV left. The size correction (after Kumagai and Oba) uses a static permittivity of 7.1 to 7.6 by axis.", "Only its likeliest places were calculated, so a lower one may have been missed. Only the nearest neighbours are listed, so longer bonds may be left out.", "The remaining notes are on the crystal's structure and ground state.", "The gap in r²SCAN is typically 20 to 30% too narrow, by our tests."], "values": {"host_band_gap_eV": 4.8, "stable_charges": [1, -1], "transition_levels": [{"charges": "+1/-1", "above_valence_band_eV": 2.96, "below_conduction_band_eV": 1.84}]}, "structure": {"cell": {"a": 3.906, "b": 6.795, "c": 6.368}, "sites": [["Mg", "2a", 0, 0.1708, 0], ["Zn", "2b", 0.5, 0.336, 0.5], ["S", "2a", 0, 0.1737, 0.3853], ["S", "2b", 0.5, 0.3434, 0.8679]], "relaxed_in": "r²SCAN", "starting_structure": "a calculated one from the Alexandria database"}, "ground_state": {"method": "r²SCAN", "program": "our DFT code", "energy_above_hull_meV_per_atom": 26, "magnetic_order": "none"}, "notes_on_the_results": {"notes": ["VASP then ran DD-RSH-CAM on three of the defect's structures and on the perfect cell, with the atoms held. Those are the states that were stable in r²SCAN or might become so, and the hybrid hasn't tested any other charge. The valence-band top is the perfect cell's highest level, moved by r²SCAN's step from its k-point to the true top, and the gap of 4.8 eV is DD-RSH-CAM's by our DFT code. DD-RSH-CAM's share of exact exchange falls from 100% at short range to 22% at long range, which is the inverse of the crystal's electronic permittivity, and is half way between at 0.4 Å.", "As the Fermi level rises through the gap, the defect's charge goes from +1 to −1. (+1/−1) lies 2.96 eV above the valence-band top and 1.84 eV below the conduction-band bottom. It takes more than one electron at once (negative U), and there the charge 0 lies 0.80 eV higher.", "Counting from the valence-band top, the study from r²SCAN's energies, in HSE06's gap of 3.9 eV, has (+1/−1) at 2.33 eV. That puts (+1/−1) 1.56 eV below HSE06's conduction-band bottom.", "At a charge of +1, it has 1 S at 1.35 Å, and one Zn atom has moved 0.8 Å away from it. At a charge of −1, it has 1 Zn at 1.83 Å and 2 Mg at 2.05 Å."]}, "run_times": {"this_property": ["Our DFT code, r²SCAN DFPT permittivity and Born charges with their ground state (8 atoms, 54 k-points, further k-points of its own for the field's response): 43 s on 4 vCPUs (AMD EPYC).", "Our DFT code, RPA@r²SCAN dielectric matrix at one q-point with its ground state (8 atoms, 4 k-points, 705 empty bands, 150 eV screening cutoff): 14 s on 16 vCPUs (AMD EPYC).", "Our DFT code, DD-RSH-CAM single point (8 atoms, 45 k-points): 22 s on 16 vCPUs (AMD EPYC).", "Our DFT code, DD-RSH-CAM's screened stand-in single point with band energies (8 atoms, 45 k-points, bands at 1 k-point): 36 s on 16 vCPUs (AMD EPYC).", "Our DFT code, r²SCAN single point (8 atoms, 54 k-points): 7 s on 4 vCPUs (AMD EPYC).", "Our DFT code, HSE06 single point with band energies (8 atoms, 45 k-points, bands at 1 k-point): 25 s on 16 vCPUs (AMD EPYC).", "Our DFT code, r²SCAN single point with band energies (8 atoms, 128 k-points, bands at 4 k-points): 10 s on 4 vCPUs (AMD EPYC).", "Our DFT code, r²SCAN DFPT Γ-point phonons, permittivity and Born charges with their ground state (8 atoms, 54 k-points, further k-points of its own for the field's response): 44 s on 16 vCPUs (Intel Xeon).", "pydefect, finite-size charge corrections, 13 runs: 2 to 4 s each on 4 vCPUs (AMD EPYC), summing to 41 s.", "Its runs, timed or not, include those on the perfect crystal, and the semilocal search for the defect's structures."]}}